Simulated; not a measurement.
{"formula": "Ag4CdGe2S7", "space_group": "Cc", "property": "infrared spectrum", "method": {"name": "r²SCAN, from the harmonic vibrations at Γ and the Born charges", "program": "dft", "known_error": "In our tests of r²SCAN on 200 measured infrared and Raman lines of 41 crystals, half of the frequencies were within 1.6% and nine in ten within 7%, soft ones worst, but no intensity was compared with a measurement."}, "notes": ["By symmetry, the optical modes are 40A′ + 41A″, seen in both Raman and infrared spectra.", "Only a few kinds of bond are examined in naming a mode's motion, so it may also stretch others.", "The lines are at their harmonic, transverse frequencies. Stability away from Γ wasn't calculated. Intensities are areas, averaged over directions and for a mole of the formula as it's written. A relative one has the largest as 100. Brackets give the direction of the field that is absorbed. Only the main shares of the kinetic energy are given.", "The remaining notes are on the crystal's structure and ground state.", "r²SCAN puts Cu's and Ag's filled d levels too high, so such a compound's gap is typically 0.6 to 1.1 eV too narrow, and can close."], "caution": "Some of these results are doubtful; see the notes after them.", "values": {"infrared_active_lines": 81, "strongest_line_cm-1": 235, "its_intensity_km_per_mol": 322, "total_intensity_km_per_mol": 3389, "highest_polar_longitudinal_frequency_cm-1": 423, "lines": [{"frequency_cm-1": 24, "symmetry": "A′ (⊥ b)", "relative_intensity": 0, "raman_active": true, "kinetic_energy": "Ag 83%"}, {"frequency_cm-1": 27, "symmetry": "A″ (∥ b)", "relative_intensity": 0, "raman_active": true, "kinetic_energy": "Ag 87%"}, {"frequency_cm-1": 30, "symmetry": "A′ (⊥ b)", "relative_intensity": 0, "raman_active": true, "kinetic_energy": "Ag 78%"}, {"frequency_cm-1": 30, "symmetry": "A″ (∥ b)", "relative_intensity": 0, "raman_active": true, "kinetic_energy": "Ag 88%"}, {"frequency_cm-1": 32, "symmetry": "A′ (⊥ b)", "relative_intensity": 0, "raman_active": true, "kinetic_energy": "Ag 85%"}, {"frequency_cm-1": 33, "symmetry": "A″ (∥ b)", "relative_intensity": 0, "raman_active": true, "kinetic_energy": "Ag 80%"}, {"frequency_cm-1": 36, "symmetry": "A″ (∥ b)", "relative_intensity": 0, "raman_active": true, "kinetic_energy": "Ag 74%, S 17%"}, {"frequency_cm-1": 37, "symmetry": "A′ (⊥ b)", "relative_intensity": 0, "raman_active": true, "kinetic_energy": "Ag 83%"}, {"frequency_cm-1": 39, "symmetry": "A″ (∥ b)", "relative_intensity": 0, "raman_active": true, "kinetic_energy": "Ag 74%"}, {"frequency_cm-1": 41, "symmetry": "A″ (∥ b)", "relative_intensity": 0, "raman_active": true, "kinetic_energy": "Ag 58%, Cd 25%"}, {"frequency_cm-1": 43, "symmetry": "A′ (⊥ b)", "relative_intensity": 0, "raman_active": true, "kinetic_energy": "Ag 82%"}, {"frequency_cm-1": 45, "symmetry": "A″ (∥ b)", "relative_intensity": 0, "raman_active": true, "kinetic_energy": "Ag 76%"}, {"frequency_cm-1": 45, "symmetry": "A′ (⊥ b)", "relative_intensity": 0, "raman_active": true, "kinetic_energy": "Ag 61%, Cd 27%"}, {"frequency_cm-1": 47, "symmetry": "A′ (⊥ b)", "relative_intensity": 0, "raman_active": true, "kinetic_energy": "Ag 73%"}, {"frequency_cm-1": 48, "symmetry": "A″ (∥ b)", "relative_intensity": 0, "raman_active": true, "kinetic_energy": "Ag 70%, Cd 20%"}, {"frequency_cm-1": 52, "symmetry": "A′ (⊥ b)", "relative_intensity": 2, "raman_active": true, "kinetic_energy": "Ag 83%"}, {"frequency_cm-1": 58, "symmetry": "A″ (∥ b)", "relative_intensity": 0, "raman_active": true, "kinetic_energy": "Ag 61%, Cd 22%"}, {"frequency_cm-1": 60, "symmetry": "A″ (∥ b)", "relative_intensity": 0, "raman_active": true, "kinetic_energy": "Ag 68%"}, {"frequency_cm-1": 63, "symmetry": "A′ (⊥ b)", "relative_intensity": 0, "raman_active": true, "kinetic_energy": "Ag 58%, Cd 18%"}, {"frequency_cm-1": 64, "symmetry": "A″ (∥ b)", "relative_intensity": 0, "raman_active": true, "kinetic_energy": "Ag 67%"}, {"frequency_cm-1": 66, "symmetry": "A′ (⊥ b)", "relative_intensity": 0, "raman_active": true, "kinetic_energy": "Ag 43%, Cd 38%"}, {"frequency_cm-1": 68, "symmetry": "A′ (⊥ b)", "relative_intensity": 0, "raman_active": true, "kinetic_energy": "Ag 68%"}, {"frequency_cm-1": 70, "symmetry": "A″ (∥ b)", "relative_intensity": 0, "raman_active": true, "kinetic_energy": "Ag 38%, Cd 38%"}, {"frequency_cm-1": 74, "symmetry": "A′ (⊥ b)", "relative_intensity": 0, "raman_active": true, "kinetic_energy": "Ag 39%, Cd 39%"}, {"frequency_cm-1": 77, "symmetry": "A′ (⊥ b)", "relative_intensity": 0, "raman_active": true, "kinetic_energy": "Ag 65%"}, {"frequency_cm-1": 78, "symmetry": "A″ (∥ b)", "relative_intensity": 0, "raman_active": true, "kinetic_energy": "Ag 68%, Ge 16%"}, {"frequency_cm-1": 90, "symmetry": "A″ (∥ b)", "relative_intensity": 0, "raman_active": true, "kinetic_energy": "Ag 62%, Cd 28%"}, {"frequency_cm-1": 109, "symmetry": "A′ (⊥ b)", "relative_intensity": 17, "raman_active": true, "kinetic_energy": "Ge 34%, S 25%, Ag 23%"}, {"frequency_cm-1": 116, "symmetry": "A″ (∥ b)", "relative_intensity": 14, "raman_active": true, "kinetic_energy": "Ge 38%, Ag 24%, S 24%"}, {"frequency_cm-1": 117, "symmetry": "A″ (∥ b)", "relative_intensity": 18, "raman_active": true, "kinetic_energy": "Ge 37%, S 30%, Ag 19%"}, {"frequency_cm-1": 123, "symmetry": "A′ (⊥ b)", "relative_intensity": 9, "raman_active": true, "kinetic_energy": "Ge 39%, Ag 35%, S 21%"}, {"frequency_cm-1": 127, "symmetry": "A″ (∥ b)", "relative_intensity": 0, "raman_active": true, "kinetic_energy": "Ge 54%, S 33%", "motion": "shifts Ge₂S₇ groups"}, {"frequency_cm-1": 133, "symmetry": "A″ (∥ b)", "relative_intensity": 0, "raman_active": true, "kinetic_energy": "Ge 47%, S 26%, Ag 24%"}, {"frequency_cm-1": 133, "symmetry": "A′ (⊥ b)", "relative_intensity": 4, "raman_active": true, "kinetic_energy": "Ge 38%, S 27%, Ag 24%"}, {"frequency_cm-1": 134, "symmetry": "A′ (⊥ b)", "relative_intensity": 4, "raman_active": true, "kinetic_energy": "Ge 45%, S 28%, Ag 17%"}, {"frequency_cm-1": 139, "symmetry": "A″ (∥ b)", "relative_intensity": 1, "raman_active": true, "kinetic_energy": "Ge 43%, S 27%, Ag 17%"}, {"frequency_cm-1": 140, "symmetry": "A′ (⊥ b)", "relative_intensity": 5, "raman_active": true, "kinetic_energy": "Ge 43%, Ag 25%, S 25%"}, {"frequency_cm-1": 158, "symmetry": "A′ (⊥ b)", "relative_intensity": 4, "raman_active": true, "kinetic_energy": "Ge 63%, S 31%", "motion": "bends Ge₂S₇ groups"}, {"frequency_cm-1": 169, "symmetry": "A″ (∥ b)", "relative_intensity": 0, "raman_active": true, "kinetic_energy": "Ge 58%, S 27%", "motion": "bends Ge₂S₇ groups"}, {"frequency_cm-1": 181, "symmetry": "A″ (∥ b)", "relative_intensity": 4, "raman_active": true, "kinetic_energy": "S 85%", "motion": "bends Ge₂S₇ groups"}, {"frequency_cm-1": 183, "symmetry": "A′ (⊥ b)", "relative_intensity": 0, "raman_active": true, "kinetic_energy": "S 84%", "motion": "bends Ge₂S₇ groups"}, {"frequency_cm-1": 192, "symmetry": "A′ (⊥ b)", "relative_intensity": 6, "raman_active": true, "kinetic_energy": "S 87%", "motion": "bends Ge₂S₇ groups"}, {"frequency_cm-1": 198, "symmetry": "A″ (∥ b)", "relative_intensity": 5, "raman_active": true, "kinetic_energy": "S 87%", "motion": "stretches Ag–S"}, {"frequency_cm-1": 209, "symmetry": "A′ (⊥ b)", "relative_intensity": 35, "raman_active": true, "kinetic_energy": "S 84%", "motion": "bends Ge₂S₇ groups"}, {"frequency_cm-1": 209, "symmetry": "A″ (∥ b)", "relative_intensity": 12, "raman_active": true, "kinetic_energy": "S 90%", "motion": "bends Ge₂S₇ groups"}, {"frequency_cm-1": 210, "symmetry": "A′ (⊥ b)", "relative_intensity": 9, "raman_active": true, "kinetic_energy": "S 90%", "motion": "bends Ge₂S₇ groups"}, {"frequency_cm-1": 211, "symmetry": "A″ (∥ b)", "relative_intensity": 0, "raman_active": true, "kinetic_energy": "S 88%", "motion": "bends Ge₂S₇ groups"}, {"frequency_cm-1": 220, "symmetry": "A″ (∥ b)", "relative_intensity": 18, "raman_active": true, "kinetic_energy": "S 87%", "motion": "bends Ge₂S₇ groups"}, {"frequency_cm-1": 224, "symmetry": "A′ (⊥ b)", "relative_intensity": 14, "raman_active": true, "kinetic_energy": "S 89%", "motion": "bends Ge₂S₇ groups"}, {"frequency_cm-1": 230, "symmetry": "A″ (∥ b)", "relative_intensity": 0, "raman_active": true, "kinetic_energy": "S 88%", "motion": "bends Ge₂S₇ groups"}, {"frequency_cm-1": 235, "symmetry": "A′ (⊥ b)", "relative_intensity": 100, "raman_active": true, "kinetic_energy": "S 82%", "motion": "bends Ge₂S₇ groups"}, {"frequency_cm-1": 237, "symmetry": "A″ (∥ b)", "relative_intensity": 17, "raman_active": true, "kinetic_energy": "S 84%", "motion": "bends Ge₂S₇ groups"}, {"frequency_cm-1": 239, "symmetry": "A′ (⊥ b)", "relative_intensity": 5, "raman_active": true, "kinetic_energy": "S 90%", "motion": "bends Ge₂S₇ groups"}, {"frequency_cm-1": 241, "symmetry": "A′ (⊥ b)", "relative_intensity": 5, "raman_active": true, "kinetic_energy": "S 91%", "motion": "bends Ge₂S₇ groups"}, {"frequency_cm-1": 242, "symmetry": "A″ (∥ b)", "relative_intensity": 9, "raman_active": true, "kinetic_energy": "S 88%", "motion": "bends Ge₂S₇ groups"}, {"frequency_cm-1": 243, "symmetry": "A″ (∥ b)", "relative_intensity": 0, "raman_active": true, "kinetic_energy": "S 89%", "motion": "bends Ge₂S₇ groups"}, {"frequency_cm-1": 248, "symmetry": "A′ (⊥ b)", "relative_intensity": 4, "raman_active": true, "kinetic_energy": "S 95%", "motion": "bends Ge₂S₇ groups"}, {"frequency_cm-1": 255, "symmetry": "A′ (⊥ b)", "relative_intensity": 41, "raman_active": true, "kinetic_energy": "S 83%", "motion": "bends Ge₂S₇ groups"}, {"frequency_cm-1": 257, "symmetry": "A″ (∥ b)", "relative_intensity": 2, "raman_active": true, "kinetic_energy": "S 88%", "motion": "bends Ge₂S₇ groups"}, {"frequency_cm-1": 263, "symmetry": "A′ (⊥ b)", "relative_intensity": 20, "raman_active": true, "kinetic_energy": "S 86%", "motion": "bends Ge₂S₇ groups"}, {"frequency_cm-1": 267, "symmetry": "A′ (⊥ b)", "relative_intensity": 3, "raman_active": true, "kinetic_energy": "S 90%", "motion": "bends Ge₂S₇ groups"}, {"frequency_cm-1": 270, "symmetry": "A″ (∥ b)", "relative_intensity": 3, "raman_active": true, "kinetic_energy": "S 86%", "motion": "bends Ge₂S₇ groups"}, {"frequency_cm-1": 271, "symmetry": "A″ (∥ b)", "relative_intensity": 14, "raman_active": true, "kinetic_energy": "S 90%", "motion": "bends Ge₂S₇ groups"}, {"frequency_cm-1": 272, "symmetry": "A′ (⊥ b)", "relative_intensity": 26, "raman_active": true, "kinetic_energy": "S 87%", "motion": "bends Ge₂S₇ groups"}, {"frequency_cm-1": 274, "symmetry": "A″ (∥ b)", "relative_intensity": 0, "raman_active": true, "kinetic_energy": "S 91%", "motion": "bends Ge₂S₇ groups"}, {"frequency_cm-1": 299, "symmetry": "A″ (∥ b)", "relative_intensity": 0, "raman_active": true, "kinetic_energy": "S 86%", "motion": "stretches Ge–S"}, {"frequency_cm-1": 299, "symmetry": "A′ (⊥ b)", "relative_intensity": 62, "raman_active": true, "kinetic_energy": "S 85%", "motion": "stretches Ge–S"}, {"frequency_cm-1": 333, "symmetry": "A″ (∥ b)", "relative_intensity": 11, "raman_active": true, "kinetic_energy": "S 84%, Ge 15%", "motion": "stretches Ge–S"}, {"frequency_cm-1": 336, "symmetry": "A′ (⊥ b)", "relative_intensity": 60, "raman_active": true, "kinetic_energy": "S 85%", "motion": "stretches Ge–S antisymmetrically"}, {"frequency_cm-1": 353, "symmetry": "A′ (⊥ b)", "relative_intensity": 73, "raman_active": true, "kinetic_energy": "S 87%", "motion": "stretches Ge–S"}, {"frequency_cm-1": 353, "symmetry": "A″ (∥ b)", "relative_intensity": 0, "raman_active": true, "kinetic_energy": "S 94%", "motion": "stretches Ge–S"}, {"frequency_cm-1": 363, "symmetry": "A″ (∥ b)", "relative_intensity": 16, "raman_active": true, "kinetic_energy": "S 81%, Ge 19%", "motion": "stretches Ge–S"}, {"frequency_cm-1": 366, "symmetry": "A′ (⊥ b)", "relative_intensity": 2, "raman_active": true, "kinetic_energy": "S 81%, Ge 18%", "motion": "stretches Ge–S"}, {"frequency_cm-1": 372, "symmetry": "A′ (⊥ b)", "relative_intensity": 86, "raman_active": true, "kinetic_energy": "S 70%, Ge 30%", "motion": "stretches Ge–S antisymmetrically"}, {"frequency_cm-1": 379, "symmetry": "A″ (∥ b)", "relative_intensity": 81, "raman_active": true, "kinetic_energy": "S 68%, Ge 32%", "motion": "stretches Ge–S antisymmetrically"}, {"frequency_cm-1": 382, "symmetry": "A′ (⊥ b)", "relative_intensity": 45, "raman_active": true, "kinetic_energy": "S 73%, Ge 27%", "motion": "stretches Ge–S antisymmetrically"}, {"frequency_cm-1": 389, "symmetry": "A″ (∥ b)", "relative_intensity": 12, "raman_active": true, "kinetic_energy": "S 71%, Ge 29%", "motion": "stretches Ge–S antisymmetrically"}, {"frequency_cm-1": 395, "symmetry": "A′ (⊥ b)", "relative_intensity": 47, "raman_active": true, "kinetic_energy": "S 76%, Ge 24%", "motion": "stretches Ge–S"}, {"frequency_cm-1": 403, "symmetry": "A″ (∥ b)", "relative_intensity": 47, "raman_active": true, "kinetic_energy": "S 72%, Ge 28%", "motion": "stretches Ge–S antisymmetrically"}, {"frequency_cm-1": 410, "symmetry": "A′ (⊥ b)", "relative_intensity": 35, "raman_active": true, "kinetic_energy": "S 67%, Ge 33%", "motion": "stretches Ge–S antisymmetrically"}, {"frequency_cm-1": 415, "symmetry": "A″ (∥ b)", "relative_intensity": 38, "raman_active": true, "kinetic_energy": "S 67%, Ge 33%", "motion": "stretches Ge–S antisymmetrically"}]}, "structure": {"cell": {"a": 17.568, "b": 6.834, "c": 10.588, "beta": 93.36}, "sites": [["Ag", "4a", 0, 0.1178, 0], ["Ag", "4a", 0.0683, 0.2998, 0.3547], ["Ag", "4a", 0.2182, 0.3148, 0.0744], ["Ag", "4a", 0.2752, 0.1703, 0.4543], ["Cd", "4a", 0.4275, 0.1697, 0.1657], ["Ge", "4a", 0.138, 0.1799, 0.711], ["Ge", "4a", 0.349, 0.3279, 0.7849], ["S", "4a", 0.046, 0.3245, 0.8143], ["S", "4a", 0.1098, 0.1252, 0.1656], ["S", "4a", 0.1636, 0.3421, 0.5412], ["S", "4a", 0.2445, 0.1722, 0.8571], ["S", "4a", 0.3185, 0.3591, 0.2557], ["S", "4a", 0.3895, 0.1852, 0.6127], ["S", "4a", 0.4398, 0.2917, 0.9379]], "relaxed_in": "r²SCAN", "starting_structure": "a calculated one from the Materials Project"}, "ground_state": {"method": "r²SCAN", "program": "dft", "energy_above_hull_meV_per_atom": 4, "magnetic_order": "none"}, "notes_on_the_results": {"notes": ["The second strongest line, at 372 cm⁻¹, is 86% as strong as the strongest, so a small error could make them change places.", "The Born charges, as means over directions and each element's atoms, are 1.07 for Ag, 2.33 for Cd, 2.96 for Ge and −1.79 for S. A line's dipole needn't follow from the mean Born charges, since their principal values run from −3.26 to −0.85 for S."]}, "run_times": {"this_property": ["r²SCAN DFPT Γ-point phonons, permittivity and Born charges with their ground state (28 atoms, 45 k-points, 144-point k-mesh for the density and further k-points of its own for the field's response): 17 min on 16 vCPUs (AMD EPYC)."]}}